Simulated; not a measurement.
{"step": "SiCl2F* → SiCl2* + F*", "face": "NiSi(111)", "about": "Part of a network of reactions for the thermal atomic layer deposition of NiSi on itself. The slab was cut from the crystal at rev-vdW-DF2's lattice (a = 5.156, b = 3.364, c = 5.600 Å), and is 8.2 Å thick, with its lowest 57% of atoms held and Ni and Si outermost. In rev-vdW-DF2 it had the lowest surface energy, by only 1 to 3%, of 39 endings of 9 low-index faces that aren't polar, each in its smallest cell, at chemical potentials midway between those of the film's equilibria with its two neighbouring solids. In rev-vdW-DF2's tests of this slab with Cl, CO and an adatom, a finer k-mesh than the energies' moved an energy of adsorption by up to 0.01 eV (0.8%), a wider cell (where the site was the same) by 0.009 eV (0.7%), and more held layers by 0.03 eV (2.3%), where the percentages are of those energies' mean size.", "method": "Plane-wave PAW DFT in our DFT code. rev-vdW-DF2 made the structures and vibrations, from starts that learned potentials proposed, and r²SCAN+rVV10, optB88-vdW and RPBE are single points on those structures. optB88-vdW is close kin to rev-vdW-DF2, so their agreement shows little, and RPBE has no dispersion, so it binds large fragments too weakly. A star marks what is adsorbed. Each fragment is alone in its cell on a clean face, where a film that grows is crowded and rough. Energies are electronic, with no zero-point energy unless they say so. The slab is Ni42Si48, with its lowest 51 atoms held, in a cell of 1.16 nm² by 25 Å, with a dipole correction. Its k-mesh is 2×2 shifted for structures and 3×3 shifted for energies, which are extrapolated from a Gaussian smearing of 0.2 eV. Each energy had a search for lower electronic states. rev-vdW-DF2's also tested for a magnet, and the other methods have spin only where it found one. Wavenumbers are with the slab held still, so by the reduced mass the stretch of a bond to one of its atoms is too low, by up to about half where that atom is much the lighter. Reactants and products are each at their lowest found, and apart, from runs that aren't among those timed here. Atoms count as bonded within 1.22 times the sum of their covalent radii plus 0.1 Å, and hollows of different stacking aren't told apart.", "search": "The learned potential PET-MAD began 18 scans and 40 guesses with the bonds half made, and refined the lowest, which it also tried at 24 other places. Another learned potential climbed from 32 copies of the lowest tops. DFT tried 2 of the lowest paths, and a lower one may exist. Moves between sites and conformers are taken to be faster than the step. One calculator jumped between all these structures, which is the likely cause of any warning on its trajectory's energy.", "known_errors": ["Against 15 barriers of small molecules on Ru, Rh, Ir and NiAl, derived from measurements (three are those of functionals that match molecular beams, one of them RPBE), the mean absolute error was 0.41 eV (46% of the mean size) in rev-vdW-DF2, 0.50 (55%) in r²SCAN+rVV10, 0.35 (39%) in optB88-vdW and 0.16 (18%) in RPBE. On average rev-vdW-DF2 put the 7 from the gas 0.56 eV (77%) too low, the 5 splittings on the surface 0.29 eV (31%) too low and the 3 recombinations 0.28 eV (22%) too high. In rev-vdW-DF2, 29 differences between them of over 0.2 eV (0.87 on average) were 58% off, and 86% had the right sign. So rev-vdW-DF2 missed our pass mark (0.2 eV and 25%, with differences under 50% off and 85% right in sign). RPBE met it. Trends between faces are barely tested. No measured case had a halogen, a precursor or a large ligand, or was on Mo or a silicide.", "A random 162 steps were searched again on PET-MAD alone, about three times as hard and from another seed. In rev-vdW-DF2 its top was over 0.1 eV lower (about 14% of a typical barrier) in 24, and that much higher in 11. Only 10 of the lower ones were converged saddles that lead to the products, and those were at most 0.5 eV lower.", "As a test of the program alone, VASP made r²SCAN+rVV10 single points on the same structures for 1099 steps of smaller fragments without spin. Its barriers differed from our DFT code's by a mean 0.004 eV (0.6% of their mean size), and by at most 0.03."], "outcome": "The top is a saddle that was converged on DFT's forces, with a negative curvature along its mode. DFT relaxations from its two sides gave the structures before and after it. Those could stop at 0.05 eV/Å, so either may be a shelf and no true minimum.", "top_above_the_reactants_eV": {"r²SCAN+rVV10": 0.66, "optB88-vdW": 0.72, "RPBE": 0.86}, "reaction_energy_eV": {"rev-vdW-DF2": -0.46, "r²SCAN+rVV10": -0.53, "optB88-vdW": -0.42, "RPBE": -0.41, "range": "0.12 eV, 26% of their mean size (0.11 eV without RPBE)", "signs": "agree"}, "rates": {"about": "By transition-state theory, at kT/h over the highest in free energy of the top and the two sides, with no tunnelling, diffusion or count of equivalent paths. Where two fragments meet, a constant is per site, and is to be multiplied by both coverages. The adsorbate's atoms vibrate harmonically on a rigid slab, with imaginary modes and those under 50 cm⁻¹ raised to that, which understates the entropy of what is loosely bound.", "°C": [200, 300, 400], "forward": {"rev-vdW-DF2_zero_point_change_to_the_top_eV": -0.04, "rev-vdW-DF2_prefactor_over_the_top_at_300_°C_per_s": "2.7e+12", "log10_rate_constant_per_s": {"rev-vdW-DF2": [6.0, 7.2, 8.0], "r²SCAN+rVV10": [5.8, 7.0, 7.8], "optB88-vdW": [5.1, 6.5, 7.4], "RPBE": [3.7, 5.2, 6.3], "range": [2.3, 2.0, 1.7], "range_without_RPBE": [0.9, 0.7, 0.6]}}, "backward": {"rev-vdW-DF2_zero_point_change_to_the_top_eV": -0.02, "rev-vdW-DF2_prefactor_over_the_top_at_300_°C_per_s": "3.3e+12", "log10_rate_constant_per_s": {"rev-vdW-DF2": [1.0, 3.0, 4.5], "r²SCAN+rVV10": [0.1, 2.3, 3.8], "optB88-vdW": [0.6, 2.7, 4.2], "RPBE": [-0.8, 1.5, 3.2], "range": [1.8, 1.5, 1.3], "range_without_RPBE": [0.9, 0.7, 0.7]}}}, "in_rev-vdW-DF2": {"apart": {"SiCl2F*": "Si to 1 Si", "SiCl2*": "Si to 2 Si", "F*": "F to 1 Si"}, "along_the_path": {"before": {"eV_against_the_top_on_the_structures_mesh": -0.57, "parting_F1–Si2_Å": 1.61, "bonded": "Si to 1 Ni and 1 Si; Cl to 1 Si"}, "top": {"eV_against_the_top_on_the_structures_mesh": 0.0, "parting_F1–Si2_Å": 2.04, "bonded": "F to 1 Si; Si to 1 Ni and 1 Si"}, "after": {"eV_against_the_top_on_the_structures_mesh": -0.56, "parting_F1–Si2_Å": 3.47, "bonded": "F to 1 Si; Si to 1 Ni and 1 Si"}}, "at_the_top": {"bonds_to_the_slab_Å": {"F1–Si(s)": [1.78], "Si2–Ni(s)": [2.23], "Si2–Si(s)": [2.72]}, "own_bonds_Å": {"F1–Si2": 2.04, "Si2–Cl3": 2.07, "Si2–Cl4": 2.08}, "bader_charge_e": -0.54, "bader_charges_e": {"F1": -0.9, "Si2": 1.79, "Cl3": -0.71, "Cl4": -0.71}, "work_function_eV": {"clean": 4.92, "with_it": 5.1}, "d_band_centre_of_the_bonded_atoms_when_clean_eV": -2.02, "largest_move_of_a_slab_atom_Å": 0.37, "wavenumbers_cm-1": "112i 44 73 84 110 123 178 211 228 393 490 512", "structure_Å": "F1 0.00 0.00 1.46; Si2 -1.97 0.46 1.67; Cl3 -2.26 -0.93 3.19; Cl4 -1.43 2.19 2.69; Si(s) 0.93 -0.20 -0.05; Si(s) -2.22 -1.38 -0.32; Ni(s) -3.42 0.62 -0.02"}}, "run_times": ["a search for a fragment's poses with the learned potential PET-MAD (94 atoms): 634 s on 16 vCPUs (AMD EPYC).", "a search for a step's saddles with the learned potential PET-MAD (94 atoms): 2,009 s on 16 vCPUs (AMD EPYC).", "rev-vdW-DF2 search for a saddle and its ends in our DFT code, with the learned potential PET-MAD choosing the steps (94 atoms): 1,185 s on 16 vCPUs (AMD EPYC).", "rev-vdW-DF2 relaxation of a slab in our DFT code (90 atoms): 40 s on 16 vCPUs (AMD EPYC).", "rev-vdW-DF2 single point on a slab in our DFT code, with a search for lower electronic states, 3 runs (90 to 94 atoms): 27 to 390 s each on 16 vCPUs (AMD EPYC, Intel Xeon).", "r²SCAN+rVV10 single point on a slab in our DFT code, with a search for lower electronic states, 2 runs (90 to 94 atoms): 126 to 216 s each on 16 vCPUs (AMD EPYC).", "optB88-vdW single point on a slab in our DFT code, with a search for lower electronic states, 2 runs (90 to 94 atoms): 44 to 88 s each on 16 vCPUs (AMD EPYC).", "RPBE single point on a slab in our DFT code, with a search for lower electronic states, 2 runs (90 to 94 atoms): 29 to 63 s each on 16 vCPUs (AMD EPYC).", "searches for saddles and their ends with a learned potential, and not DFT (94 atoms): 6 s on one shared H100.", "rev-vdW-DF2 force constants of an adsorbate by finite differences in our DFT code (94 atoms): 491 s on 16 vCPUs (AMD EPYC)."]}